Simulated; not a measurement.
{"formula": "MgHfCu2", "space_group": "Fm-3m", "property": "plasma frequency and Fermi velocity", "method": {"name": "r²SCAN", "program": "The DFT code and BoltzTraP2 26.3.1", "known_error": "In our tests on 28 metals, its plasma frequencies missed the measured ones by 13% in the median and were mostly too high, most of all in the magnets Fe and FeSn, at 1.7 and 2.6 times the measured."}, "notes": ["BoltzTraP2 interpolated the bands from 286 irreducible k-points. The sums over the Fermi surface are at 300 K, without spin–orbit coupling. The plasma frequency is Drude's, unscreened. All electrons are taken to have one mean free path λ, which isn't calculated. Correlations that make electrons heavier are left out."], "structure": {"cell": {"a": 6.3}, "sites": [["Mg", "4a", 0, 0, 0], ["Hf", "4b", 0.5, 0.5, 0.5], ["Cu", "8c", 0.25, 0.25, 0.25]], "relaxed_in": "r²SCAN", "starting_structure": "a calculated one from the Open Quantum Materials Database"}, "values": {"plasma_frequency_eV": 5.14, "rms_fermi_velocity_1e5_m_per_s": 6.22, "resistivity_times_mean_free_path_1e-16_ohm_m2": 12.3}, "ground_state": {"method": "r²SCAN", "program": "dft", "energy_above_hull_meV_per_atom": 9, "magnetic_order": "none"}, "notes_on_the_results": {"notes": ["On their own k-mesh, these sums have 0.41 states per eV and atom at the Fermi level."]}, "run_times": {"this_property": ["r²SCAN single point with band energies, 5 runs (4 atoms, 9×9×9 k-mesh): from 6 s (bands at 56 k-points) to 15 s (bands at 320 k-points) on 4 vCPUs (AMD EPYC), summing to 51 s.", "BoltzTraP2, band interpolation and Boltzmann transport, 3 runs (4 atoms, 3 bands): from 9 s (56 irreducible k-points) to 10 s (120 irreducible k-points) on 4 vCPUs (Intel Xeon), summing to 28 s.", "Together these used 5.3 vCPU-minutes."]}}